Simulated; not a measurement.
{"film": "borosilicate glass with four B to 15 Si", "guest": "Ag", "charge": "+1", "method": "Plane-wave PAW DFT in our DFT code, at Γ, in fixed periodic cells with one added atom of the guest. Many starts were proposed by a learned potential, and r²SCAN found every structure here, with a cutoff of 330 eV, coarse grids and a held total spin. Energies are single points at those structures, with a free spin and the program's search for lower electronic states, in r²SCAN, r²SCAN+rVV10 and PBEsol at 570 eV, and in HSE06 and DD-PBE0 at 510 eV. (The cutoffs are smooth, and the program's warnings quote their upper ends, 10% higher.) Another method may prefer another site, spin or path than r²SCAN's. DD-PBE0 is PBE0 with 1/ε∞ of exact exchange, here 0.47. A full shell with a wide gap was tested for a magnetic state only in r²SCAN. There is no spin–orbit coupling, and no thermal or zero-point term. A cell's highest filled and lowest empty Kohn–Sham levels are given where they lie at the guest, shifted for its images, which can put them outside the gap.", "cells": "The film is modelled by 5 periodic cells, with no surface, which were chosen from 12 for a low energy and a wide gap. Each was built from chosen groups, with no dangling bond, by Wooten, Winer and Weaire's bond switching on our own rough springs, at a chosen 2.12 g/cm³, so its chemistry is assumed, and a deposited film has more defects. The learned potential PET-MAD-S 1.6 then relaxed each, with or without a brief anneal, and kept whichever of 40 or more local disturbances lowered it, and r²SCAN+rVV10 relaxed it to zero stress. This record uses 2 of them.", "check_against_measurements": "This film and charge haven't been checked. In the method's main check, which it missed, singly charged ions' barriers in SiO₂ and As₂Se₃ were about a quarter too low. Six looser comparisons were from 56% too low to 31% too high, and four disputed or doubtful measurements were missed by factors of 2 to 9.", "known_errors": "Cells' barriers scatter by a median 21% of their mean. A missed chain leaves a barrier too high, and a missed site too low. Searched twice as hard from another seed, 11 barriers under 2.8 eV moved by a mean of 7% (37% at worst). Higher ones are usually too high: 11 moved by a mean of 12% (39% at worst), mostly downwards. The RPA, at r²SCAN's structures, differed from 113 full shells' barriers by a mean of 4%, and VASP's r²SCAN from 14 barriers by 1%. In cells four times as large, 9 barriers at charge +1 moved by a mean of 1.4%, and 3 other saddles weren't found again. Real films have rarer and deeper traps, and other defects, than a few small cells do.", "film_alone": {"atoms_in_a_cell": {"Si": 30, "B": 8, "O": 72}, "density_g_per_cm3": 2.11, "r²SCAN_permittivity_at_Γ_as_a_median_of_three_cells": {"static": 3.62, "optical": 2.11}, "gap_at_Γ_eV": {"r²SCAN": 6.36, "r²SCAN+rVV10": 6.22, "PBEsol": 5.68, "HSE06": 7.48, "DD-PBE0": 10.54}}, "definitions": "A cell's barrier is the highest top on the lowest chain of hops found that takes the guest from its lowest site to a site at least 10 Å away, and counts from the lowest site. The search, in r²SCAN, pulled the guest from the low sites in many directions, ran elastic bands between some of them, converged the saddles that mattered, and relaxed to both sides of each. The other methods were run only at the first site and r²SCAN's one or two highest tops, so they can miss their own highest. It's that atom's own barrier, with no field and no other defect. The charge is the whole cell's, and the barrier has no correction for its images. The film's strain energy is that of its atoms as they stand, with the guest taken away, over the untouched film. Its lasting change compares the last site with the first, each emptied and relaxed. Two of the film's atoms count as bonded up to 0.33 Å over their covalent radii's sum, unless both are Si, Ge, B or P and they share two or more N, O or C neighbours. A bond is listed as broken or made only if their distance also changes by over 0.5 Å, and a metal's contacts with metals, Si or Ge aren't listed.", "this_charge's_mean_energy_over_the_stablest_at_mid-gap_eV": {"r²SCAN": 0.0, "HSE06": 0.0}, "mean_barrier_eV": {"r²SCAN": 0.43, "r²SCAN+rVV10": 0.44, "PBEsol": 0.39, "HSE06": 0.42, "DD-PBE0": 0.42}, "methods_spread_percent_of_r²SCAN's": 12, "methods_agree_on_the_cells'_order": true, "rates": {"about": "log₁₀ of the rate a second of such a move, from each method's mean barrier, with an assumed prefactor of 10¹³ a second, no field, and the film and the charge unchanged. An error of 0.2 eV is 1.5 powers of ten at 400 °C.", "100 °C": {"r²SCAN": 7.2, "r²SCAN+rVV10": 7.1, "PBEsol": 7.7, "HSE06": 7.3, "DD-PBE0": 7.3, "r²SCAN's_slowest_and_fastest_cells": [6.2, 8.2]}, "400 °C": {"r²SCAN": 9.8, "r²SCAN+rVV10": 9.7, "PBEsol": 10.1, "HSE06": 9.9, "DD-PBE0": 9.9, "r²SCAN's_slowest_and_fastest_cells": [9.2, 10.3]}}, "by_cell": {"cell 1": {"search": "59 pulls and 6 bands met 25 sites and 5 converged saddles, in 2,605 force calls, until nothing was left to try.", "barrier_eV": {"r²SCAN": 0.35, "r²SCAN+rVV10": 0.4, "PBEsol": 0.31, "HSE06": 0.24, "DD-PBE0": 0.23, "RPA on r²SCAN's orbitals, at Γ only, with a screening cutoff of 400 eV": 0.31}, "r²SCAN": {"lowest_site": {"film's_bonds_changed": "none", "neighbours_Å": "O 2.42, O 2.43, O 2.46", "guest's_Bader_charge_e": 0.75, "cell's_moment_μB": 0, "lowest_empty_level": {"over_the_film's_valence_edge_eV": 3.98, "share_on_the_guest": 0.46}, "film's_strain_energy_eV": 0.37, "atoms_within_3.6_Å_of_the_guest_xyz": "O 0.44 -2.34 0.41; O 1.61 1.54 -0.96; O -2.03 -0.05 1.39; O -0.40 0.06 -2.79; O 0.76 -2.08 -1.88; O -1.49 2.41 0.90; B 2.78 1.31 -0.21; B 0.98 -2.84 -0.77; O 2.65 1.26 1.15; Si -2.73 1.41 1.08; O -0.49 2.55 -2.20; Si -0.26 -1.54 -3.02; Si 0.89 2.94 -1.47; O -1.12 -2.21 2.49; Si 0.04 -3.10 1.82"}, "highest_top": {"distance_from_the_lowest_site_Å": 7.6, "film's_bonds_changed_since_then": "none", "neighbours_Å": "O 2.33, O 2.36, O 2.56", "guest's_Bader_charge_e": 0.77, "cell's_moment_μB": 0, "lowest_empty_level": {"over_the_film's_valence_edge_eV": 3.82, "share_on_the_guest": 0.51}, "film's_strain_energy_eV": 0.42, "atoms_within_3.6_Å_of_the_guest_xyz": "O 0.64 -0.98 2.02; O -0.09 2.15 -0.98; O -1.04 0.18 -2.33; B -0.07 -2.13 1.67; O -1.41 -2.02 1.46; O 2.21 1.81 -0.68; B 1.15 2.67 -0.66; O 0.21 1.51 2.63; Si -1.16 1.80 -2.17; Si 0.89 0.14 3.19; O -0.09 -2.22 -2.83"}, "hops": [{"top_eV": 0.33, "neighbours_at_the_top_Å": "O 2.24, O 2.31", "next_site_eV": 0.1, "neighbours_there_Å": "O 2.42, O 2.44", "guest_moves_Å": 3.7, "film's_largest_move_Å": 0.4}, {"top_eV": 0.25, "neighbours_at_the_top_Å": "O 2.27, O 2.39, O 2.47, O 2.71", "next_site_eV": 0.05, "neighbours_there_Å": "O 2.38, O 2.39, O 2.44", "guest_moves_Å": 3.4, "film's_largest_move_Å": 0.3}, {"top_eV": 0.35, "neighbours_at_the_top_Å": "O 2.33, O 2.36, O 2.56", "next_site_eV": 0.07, "neighbours_there_Å": "O 2.29, O 2.38, O 2.45", "guest_moves_Å": 6.0, "film's_largest_move_Å": 0.1, "lesser_sites_passed": 1}, {"top_eV": 0.33, "neighbours_at_the_top_Å": "O 2.45, O 2.65", "next_site_eV": 0.26, "neighbours_there_Å": "O 2.43, O 2.47", "guest_moves_Å": 3.6, "film's_largest_move_Å": 0.3}], "film's_bonds_changed_at_the_end": "none", "lasting_change_in_the_film_eV": 0.0}}, "cell 2": {"search": "137 pulls and 6 bands met 29 sites and 15 converged saddles, in 5,709 force calls, of which the last 3,822 gained little or nothing.", "barrier_eV": {"r²SCAN": 0.5, "r²SCAN+rVV10": 0.48, "PBEsol": 0.46, "HSE06": 0.59, "DD-PBE0": 0.6}, "r²SCAN": {"lowest_site": {"film's_bonds_changed": "none", "neighbours_Å": "O 2.48, O 2.55, O 2.62", "guest's_Bader_charge_e": 0.8, "cell's_moment_μB": 0, "highest_filled_level": {"over_the_film's_valence_edge_eV": -0.85, "share_on_the_guest": 0.55}, "lowest_empty_level": {"over_the_film's_valence_edge_eV": 4.0, "share_on_the_guest": 0.53}, "film's_strain_energy_eV": 0.39, "atoms_within_3.6_Å_of_the_guest_xyz": "O -2.11 0.29 1.27; O 0.31 -1.02 2.31; O 1.87 1.65 0.79; O -2.52 0.26 -1.01; O 0.08 -2.73 0.44; O 1.38 1.92 -1.80; B -2.99 0.50 0.24; Si 0.70 -2.57 1.93; Si 2.01 2.67 -0.50; O 0.88 -1.54 -2.92; B 0.87 -0.31 3.37; O 1.10 1.01 3.21; B -2.42 0.35 2.64"}, "highest_top": {"distance_from_the_lowest_site_Å": 5.7, "film's_bonds_changed_since_then": "none", "neighbours_Å": "O 2.21, O 2.33, O 2.44", "guest's_Bader_charge_e": 0.73, "cell's_moment_μB": 0, "highest_filled_level": {"over_the_film's_valence_edge_eV": -0.83, "share_on_the_guest": 0.53}, "lowest_empty_level": {"over_the_film's_valence_edge_eV": 4.3, "share_on_the_guest": 0.44}, "film's_strain_energy_eV": 0.46, "atoms_within_3.6_Å_of_the_guest_xyz": "O 0.97 -1.55 -1.25; O -0.10 1.22 1.98; O -2.20 0.91 0.53; B 0.70 -0.96 -2.50; O 1.02 0.34 -2.63; Si -1.72 1.35 2.02; O -2.25 0.42 -1.99; O 2.07 -0.16 2.32; Si 2.45 -1.95 -0.63; Si -2.75 1.49 -0.89; Si 1.38 1.25 2.70; O 2.23 -2.32 0.90; O 3.43 -0.70 -0.79"}, "hops": [{"top_eV": 0.22, "neighbours_at_the_top_Å": "O 2.32, O 2.58, O 2.60", "next_site_eV": 0.08, "neighbours_there_Å": "O 2.42, O 2.47, O 2.53, O 2.66", "guest_moves_Å": 3.2, "film's_largest_move_Å": 0.9, "lesser_sites_passed": 1}, {"top_eV": 0.44, "neighbours_at_the_top_Å": "O 2.25, O 2.35, O 2.41", "next_site_eV": 0.2, "neighbours_there_Å": "O 2.37, O 2.44, O 2.45", "guest_moves_Å": 3.7, "film's_largest_move_Å": 0.4, "lesser_sites_passed": 1}, {"top_eV": 0.5, "neighbours_at_the_top_Å": "O 2.21, O 2.33, O 2.44", "next_site_eV": 0.28, "neighbours_there_Å": "O 2.35, O 2.43, O 2.62", "guest_moves_Å": 3.6, "film's_largest_move_Å": 0.2}, {"top_eV": 0.48, "neighbours_at_the_top_Å": "O 2.42, O 2.49", "next_site_eV": 0.34, "neighbours_there_Å": "O 2.50, O 2.59, O 2.61", "guest_moves_Å": 3.7, "film's_largest_move_Å": 0.4, "lesser_sites_passed": 1}, {"top_eV": 0.44, "neighbours_at_the_top_Å": "O 2.28, O 2.42", "next_site_eV": 0.35, "neighbours_there_Å": "O 2.27, O 2.41, O 2.48, O 2.55", "guest_moves_Å": 2.5, "film's_largest_move_Å": 0.4}, {"top_eV": 0.4, "neighbours_at_the_top_Å": "O 2.25, O 2.31, O 2.35, O 2.61", "next_site_eV": 0.25, "neighbours_there_Å": "O 2.40, O 2.56, O 2.60, O 2.66", "guest_moves_Å": 2.8, "film's_largest_move_Å": 0.3}], "film's_bonds_changed_at_the_end": "none", "lasting_change_in_the_film_eV": -0.07}}}, "run_times": ["further relaxations at one charge, in r²SCAN at the searches' cutoff, in our DFT code, 2 runs (111 atoms): 72 to 93 s each on one H100.", "a stretch of the search for hops, in r²SCAN at the searches' cutoff, in our DFT code, 2 runs (111 atoms): 282 to 579 s each on one H100.", "single points in r²SCAN, with the search for lower states, in our DFT code, 7 runs (110 to 111 atoms): 52 to 440 s each on 8 vCPUs (AMD EPYC 9755).", "single points in r²SCAN, then r²SCAN+rVV10, then PBEsol, with the search for lower states, in our DFT code, 6 runs (111 atoms): 112 to 166 s each on 8 vCPUs (AMD EPYC 9755).", "single points in HSE06, then DD-PBE0, with the search for lower states, in our DFT code, 6 runs (111 atoms): 15 to 31 s each on one H100.", "relaxations of the film with the guest taken out, in r²SCAN at the searches' cutoff, in our DFT code, 2 runs (110 atoms): 216 to 236 s each on 4 vCPUs (AMD EPYC 9755).", "single point with r²SCAN, then the RPA, in our DFT code, 3 runs (111 atoms): 48 to 69 s each on one H100."]}